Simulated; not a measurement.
{"formula": "Mg6In12Ga", "space_group": "R-3", "property": "relaxed structure and formation energy", "method": {"name": "r²SCAN", "program": "dft", "known_error": "On alloys and other crystals with few anions or none in our tests, it missed measured formation enthalpies by 0.05 eV per atom and volumes by 1.5% on average. Its competing phases and elements may have used any of our builds. Put on one zero, their energies agreed within 0.13 meV per atom in nine of ten, but about one magnetic run in fifty ended in another state."}, "notes": ["A learned potential took the relaxation's first steps, and DFT finished it. No distortion of lower symmetry was looked for, except any that an order of spins or orbitals brings, so the crystal may be unstable against one.", "The hull is built from a list of measured and predicted phases of these elements, in the same method. Most of those were relaxed by a learned potential and then loosely by DFT, which in a few left the potential's cell as it was.", "The states at the Fermi level are averaged over about 0.1 eV.", "A label such as In1 counts that element's sites, in the structure's order.", "The formation energy is relative to hcp Mg, tetragonal In and α-Ga.", "Our list of phases has no other structure of this formula, so none was compared."], "structure": {"cell": {"a": 10.652, "c": 14.03}, "sites": [["Mg", "18f", 0.0307, 0.4344, 0.7061], ["In", "18f", 0.0307, 0.1857, 0.8202], ["In", "18f", 0.0539, 0.8528, 0.4057], ["Ga", "3a", 0, 0, 0]], "relaxed_in": "r²SCAN", "before_relaxation": {"source": "a calculated one from the Alexandria database", "space_group": "R-3", "cell": {"a": 10.752, "c": 14.237}, "sites": [["Mg", "18f", 0.0304, 0.4362, 0.7044], ["In", "18f", 0.0293, 0.1862, 0.8191], ["In", "18f", 0.0571, 0.8507, 0.4077], ["Ga", "3a", 0, 0, 0]]}}, "values": {"formation_energy_eV_per_atom": -0.038, "energy_above_hull_meV_per_atom": 70, "cohesive_energy_eV_per_atom": 2.24, "band_gap_eV": 0.0, "states_at_fermi_level_per_eV_per_atom": 0.42, "unenhanced_sommerfeld_coefficient_mJ_per_K2_per_mol_of_atoms": 0.99, "density_g_per_cm3": 5.76, "volume_Å3_per_atom": 24.19, "magnetic_order": "none", "dimensions_of_bonding": 3, "is_polar": false, "nearest_neighbours_Å": {"Mg–Ga": 2.97, "Mg–In": 3.02, "In–In": 3.05}, "neighbours": {"Mg": "1 Ga at 2.97 Å, 9 In at 3.02 to 3.52 Å and 2 Mg at 3.12 Å [distorted icosahedron]", "In1": "6 In at 3.05 to 3.69 Å, 5 Mg at 3.09 to 3.52 Å and 1 Ga at 3.12 Å", "In2": "4 Mg at 3.02 to 3.47 Å and 8 In at 3.26 to 3.69 Å", "Ga": "6 Mg at 2.97 Å and 6 In at 3.12 Å [icosahedron]"}, "lowest_mixture_of_other_formulas": [{"formula": "Mg2In5", "space_group": "P4/mbm", "share_of_atoms": 0.684, "formation_energy_eV_per_atom": -0.096, "structure_is_by_analogy": true}, {"formula": "Mg3In4", "space_group": "Cmmm", "share_of_atoms": 0.158, "formation_energy_eV_per_atom": -0.123, "structure_is_by_analogy": true}, {"formula": "MgInGa", "space_group": "F-43m", "share_of_atoms": 0.158, "formation_energy_eV_per_atom": -0.144, "structure_is_from": "Alexandria"}], "energy_above_that_mixture_meV_per_atom": 70}, "notes_on_the_results": {"notes": ["No moments survive from a start with parallel spins."]}, "run_times": {"relaxation_and_ground_state": ["The learned potential PET-MAD, first guess at the structure, which DFT may not use (19 atoms): 28 s on 4 vCPUs (AMD EPYC).", "r²SCAN single point, 2 runs (19 atoms): 16 s (81 k-points, light settings) and 34 s (3×3×3 k-mesh, spin-polarised) on 4 vCPUs (Intel Xeon).", "r²SCAN single point, 2 runs (19 atoms): 8 s (200 k-points) and 8 s (81 k-points, spin-polarised, light settings) on 16 vCPUs (AMD EPYC).", "r²SCAN relaxation, 2 runs (19 atoms, 5 steps): 8 s (108 k-points) and 48 s (200 k-points) on 16 vCPUs.", "r²SCAN single point with band energies (19 atoms, 108 k-points, bands at 100 k-points): 19 s on 16 vCPUs (AMD EPYC).", "Together these used 29 vCPU-minutes."]}}